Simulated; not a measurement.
{"formula": "AgAl5Te8", "space_group": "P-42m", "property": "lattice thermal conductivity", "of": {"temperature_K": 300}, "method": {"name": "the phonons' Boltzmann equation with three-phonon, four-phonon and isotope scattering, and wave-like tunnelling between branches, on forces from r²SCAN+rVV10", "program": "The DFT code, phono3py 4.13 and FourPhonon 1.3, with our own scripts for the force constants", "known_error": "In our test of r²SCAN near 300 K on 44 crystals that are bonded in three dimensions, it lay typically 13% above single crystals' measured values and 50% above polycrystals', and one in ten was off by a factor of 2."}, "notes": ["The crystal is taken as perfectly ordered, and any mixing of its elements on one kind of site, as in a solid solution, would usually lower the conductivity, and greatly if their masses differ widely.", "The conductivity is a mean over directions, for the perfect lattice as it is at 0 K, whether or not that survives to this temperature.", "The force constants were fitted to the forces in 100 randomly displaced supercells, with Born charges found by perturbation theory with r²SCAN.", "The strongest bonds set the cubic forces' share, which says little of a loosely held atom.", "The carriers' medians are weighted by the heat that each mode carries, and that of the free path needn't be the product of the other two. These medians follow whichever modes still carry the heat, so more scattering can raise them.", "The carriers' speed along a direction is only its part that way, and the figures that name no direction are of the mean.", "Branches are counted from the lowest at each wavevector.", "The phonons' mesh has 605 wavevectors, and a listed mode's share of the heat is that of all its equivalent wavevectors together. The modes nearest Γ also stand for the longer waves that the mesh misses, so their shares, and those of the lowest frequencies, depend on the mesh.", "Tunnelling between branches is in the conductivity, and is left out of the shares of the heat and of the medians.", "An element's sites are numbered in the order in which the structure lists them.", "Wavevectors q are in the reciprocal axes of the conventional cell.", "The values leave out spin–orbit coupling.", "The remaining notes are on the crystal's structure and ground state.", "r²SCAN+rVV10 puts Cu's and Ag's filled d levels too high, so such a compound's gap is typically 0.6 to 1.1 eV too narrow, and can close."], "caution": "The crystal's structure or ground state is in some doubt; see the notes after the results.", "structure": {"cell": {"a": 5.94, "c": 12.338}, "sites": [["Ag", "1a", 0, 0, 0], ["Al", "1b", 0.5, 0.5, 0.5], ["Al", "4m", 0, 0.5, 0.2516], ["Te", "4n", 0.2329, 0.2329, 0.3871], ["Te", "4n", 0.2696, 0.2696, 0.8716]], "relaxed_in": "r²SCAN+rVV10", "starting_structure": "a calculated one, made by putting other elements into a structure from the Materials Project or the Crystallography Open Database and relaxing it with the learned potential PET-OMat"}, "values": {"conductivity_W_per_m_K": 2.7, "conductivity_by_axis_W_per_m_K": {"a": 3.5, "b": 3.5, "c": 1.1}, "isotopically_pure_conductivity_W_per_m_K": 2.8, "conductivity_in_100_nm_grains_W_per_m_K": 1.8, "conductivity_by_axis_within_one_100_nm_grain_W_per_m_K": {"a": 2.4, "b": 2.4, "c": 0.56}, "frequency_below_which_heat_is_carried_in_100_nm_grains_cm-1": {"50%": 44, "90%": 101}, "percent_of_heat_by_the_lowest_three_branches_in_100_nm_grains": 42, "lattice_thermal_diffusivity_mm2_per_s": 2.2, "isochoric_heat_capacity_MJ_per_m3_K": 1.24, "heat_carriers": {"median_free_path_nm": 33, "median_speed_km_per_s": 1.5, "median_lifetime_ps": 21, "percent_of_heat_capacity_that_carries_half_the_heat": 1.5}, "heat_carriers_along_the_best_direction": {"median_speed_km_per_s": 1.1, "median_lifetime_ps": 19, "percent_of_heat_capacity_that_carries_half_the_heat": 1.3}, "heat_carriers_along_the_worst_direction": {"median_speed_km_per_s": 1.1, "median_lifetime_ps": 65, "percent_of_heat_capacity_that_carries_half_the_heat": 0.13}, "frequency_below_which_heat_is_carried_cm-1": {"50%": 32, "90%": 78}, "percent_of_heat_by_frequency_cm-1": {"0 to 20": 31, "20 to 40": 29, "40 to 60": 17, "60 to 80": 13, "80 to 100": 3, "100 to 120": 1, "120 to 140": 1, "over 140": 4}, "percent_of_heat_by_branch": {"1": 23, "2": 21, "3": 15, "4": 5, "5": 4, "6": 3, "7 to 42": 29}, "modes_that_carry_the_most_heat": [{"branch": 1, "at": "q = (1/11, 0, 0)", "equivalent_wavevectors": 4, "frequency_cm-1": 10, "speed_km_per_s": 2.0, "lifetime_ps": 230, "percent_of_heat": 4.1}, {"branch": 3, "at": "q = (1/11, 0, 0)", "equivalent_wavevectors": 4, "frequency_cm-1": 17, "speed_km_per_s": 3.2, "lifetime_ps": 80, "percent_of_heat": 3.6}, {"branch": 1, "at": "q = (1/11, 0, 1/5)", "equivalent_wavevectors": 8, "frequency_cm-1": 12, "speed_km_per_s": 1.6, "lifetime_ps": 180, "percent_of_heat": 3.5}, {"branch": 2, "at": "q = (1/11, 0, 0)", "equivalent_wavevectors": 4, "frequency_cm-1": 13, "speed_km_per_s": 2.3, "lifetime_ps": 130, "percent_of_heat": 3.0}, {"branch": 2, "at": "q = (1/11, 0, 1/5)", "equivalent_wavevectors": 8, "frequency_cm-1": 17, "speed_km_per_s": 2.2, "lifetime_ps": 66, "percent_of_heat": 2.4}, {"branch": 3, "at": "q = (1/11, 0, 1/5)", "equivalent_wavevectors": 8, "frequency_cm-1": 24, "speed_km_per_s": 2.8, "lifetime_ps": 40, "percent_of_heat": 2.4}, {"branch": 2, "at": "q = (1/11, 1/11, 0)", "equivalent_wavevectors": 4, "frequency_cm-1": 16, "speed_km_per_s": 2.2, "lifetime_ps": 100, "percent_of_heat": 1.9}, {"branch": 1, "at": "q = (2/11, 1/11, 1/5)", "equivalent_wavevectors": 16, "frequency_cm-1": 20, "speed_km_per_s": 1.9, "lifetime_ps": 44, "percent_of_heat": 1.9}], "heat_capacity_weighted_anharmonic_linewidth_percent_of_frequency": 1.1, "cubic_forces_at_classical_thermal_displacements_percent_of_harmonic": 19, "four_phonon_percent_of_heat_carrying_phonons_scattering": 14, "tunnelling_percent_of_conductivity": 4}, "ground_state": {"method": "r²SCAN+rVV10", "program": "dft", "energy_above_hull_meV_per_atom": 8, "magnetic_order": "none"}, "notes_on_the_results": {"notes": ["The conductivity would be 17% higher without four-phonon scattering, and 2% lower in the relaxation-time approximation.", "Our own correction for the longest sound waves, which phono3py's mesh samples poorly, gives 11% of the conductivity.", "The grains' walls are taken to scatter every phonon. The conductivity in grains includes 0.10 W/(m K) of tunnelling, which was calculated again with the walls' scattering added to the modes' widths. The values by axis within one grain include tunnelling.", "Tunnelling isn't calculated again for the mean values without four-phonon scattering and with one isotope of each element, but is held at 0.10 W/(m K).", "By the fitted force constants, the lowest optical mode at Γ is 36 cm⁻¹, moving the atoms mostly perpendicular to c, with 63% of its kinetic energy on Te (51% on Te2 and 12% on Te1) and 32% on Ag; and the lowest mode of the waves that double the cell, at Z, is 19 cm⁻¹, moving the atoms mostly perpendicular to c, with 79% of its kinetic energy on Te (43% on Te1 and 36% on Te2), 11% on Ag and 11% on Al. Under 40 cm⁻¹ the fit can be off by tens of cm⁻¹, and can hide a weak instability. A mode can be low because its atoms are heavy, so these shares needn't show which atom is held most loosely.", "A separate calculation of its harmonic spectrum, by frozen waves, found no imaginary mode at its own wavevectors.", "The remaining notes are on the crystal's structure and ground state.", "Another structure of this formula, one built by analogy with a form of AgIn₅Te₈, in space group C2, lies 6 meV per atom below the crystal."]}, "run_times": {"this_property": ["Drawing of randomly displaced supercells: 1 s on 4 vCPUs (AMD EPYC).", "r²SCAN+rVV10 single point, 104 runs: from 5 s (42 atoms, 6 k-points) to 41 s (70 atoms, 2×2×2 k-mesh) on 16 vCPUs, summing to 31 min.", "r²SCAN DFPT permittivity and Born charges with their ground state (14 atoms, 64 k-points, further k-points of its own for the field's response): 47 s on 16 vCPUs (AMD EPYC).", "phono3py and FourPhonon, phonon Boltzmann transport with three-phonon scattering and randomly sampled four-phonon processes, after a fit of force constants to given forces (14 atoms, 605 three-phonon q-points): 4.5 min on 16 vCPUs (AMD EPYC).", "Together these used 9.7 vCPU-hours."]}}